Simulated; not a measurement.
{"material": "amorphous SiO₂/largely crystalline HfO₂ with an oxide layer of 75% B and 25% Ce", "family": "dipole layers between amorphous silica and largely crystalline hafnia", "design": {"dopant": "B", "codopant": "Ce", "share": 25}, "added_cations_1e14_per_cm2": {"B": 5.44, "Ce": 1.81}, "method": "Learned potentials made this structure. NEP89 quenched the two films, and PET-MAD relaxed them, and then, with every mass set to 25 u, melted the middle of the stack at 5000 K, held it at 3200 K for 4.5 ps, cooled it to 1400 K in 9 ps and then to 100 K, and relaxed it. r²SCAN at 500 eV (PAW, Γ point, dipole correction) then relaxed it for up to 12 steps, towards 0.12 eV/Å. Atoms tagged 0 stayed where the potentials put them, and those tagged 2 moved as one body. The undoped stacks' and crystalline oxides' values were calculated beforehand in the DFT code, with the same PAW files. A threshold shift is the vacuum step of a blank, which is the same stack with a layer of HfO₂, less this stack's.", "check_against_measurements": "This method missed its check: for six elements, differences between mean shifts were 0.32 V off, where 0.25 was allowed and predicting no change gives 0.44. That supports a large change's direction, and not its size. The other quantities are unchecked. No measured shift was compared for B. No measured shift was compared for Ce.", "limits": "There is no silicon channel, gate metal or fixed charge, and the layer was put at the interface by hand. The potentials have no explicit long-range electrostatics. PET-MAD's energies favour large dipoles more than r²SCAN's do, so it probably exaggerates differences between layers. The slab's free faces can set its gap. The melt's height is fixed by an assumed volume for each oxide, which the added thickness mostly repeats.", "note": "This is one small glass. Its step scatters from glass to glass by 0.6 to 1.2 V, depending on the layer, so only the mean of many is a prediction. A state's shares are as the DFT code divides it among the atoms, and another division would give other shares.", "zero_of_the_shifts": "The blank only adds HfO₂ to HfO₂, which should shift nothing, yet its vacuum step lies 0.26 ± 0.05 V from that of the stack with no layer, for an unknown cause. So the zero of these shifts is unsure by about that much, and those from the blank were mostly more negative than the measured ones.", "threshold_shift_of_all_cells_V": {"mean": -0.508, "standard_error": 0.073, "cells": 122, "mean_from_the_stack_with_no_layer": -0.241}, "r2SCAN": {"vacuum_step_hafnia_less_silica_eV": -0.456, "slab_gap_eV": 1.699, "highest_filled_state_shares": {"O": 0.96, "Si": 0.0, "Hf": 0.04, "B": 0.0, "Ce": 0.0}, "lowest_empty_state_shares": {"O": 0.03, "Si": 0.0, "Hf": 0.0, "B": 0.0, "Ce": 0.97}, "threshold_shift_V": -1.045, "largest_force_left_eV_per_angstrom": 0.06, "dopants": {"B": {"effective_coordination_number": 2.81, "oxygen_bond_angstrom": 1.352, "share_of_its_oxygens_on_Si": 0.13, "share_of_its_oxygens_on_Hf": 0.73}, "Ce": {"effective_coordination_number": 4.49, "oxygen_bond_angstrom": 2.158, "share_of_its_oxygens_on_Si": 0.6, "share_of_its_oxygens_on_Hf": 0.7}}, "Si_O_Si_bridges": 41, "oxygens_on_one_Si": 14, "O_O_bonds": 0}, "structure_from_the_learned_potentials": {"cell_angstrom": [10.5, 10.5, 29.0], "elements": "O Si O O O O Si O O O Si O O O Si O O Si O Si O Si O O O Si O Si Si O Si Si O O O O Si O O O O O Si O O O O O Si Si Si Si O O O O O O O O Si O O Si Si Si O O Si O Si O O Hf O Hf Hf Hf Hf O Hf O Hf Hf O O Hf O Hf O Hf O Hf O O Hf O O O Hf O Hf O O O O O O O O O O Hf O O O O O O O O O O O Hf Hf Hf O Hf O O Hf O O O O Hf O Hf O Hf O O O O O O B O B B O O B Ce O O O O Ce B B O O O", "tags": "010100001001101001000101011101000010001111011110110101011011111010010011112211221221121212112222111112212221122121222111122212211112121112222121111111111111111111111", "positions_angstrom": [[2.121, 7.28, 5.257], [6.864, 9.106, 9.773], [10.264, 1.556, 7.992], [2.805, 2.343, 12.11], [2.691, 8.242, 7.746], [8.355, 8.876, 6.811], [4.831, 10.38, 6.141], [0.05, 10.174, 6.031], [6.406, 0.792, 13.045], [6.27, 8.581, 8.379], [0.687, 0.964, 6.768], [2.266, 7.562, 12.338], [1.567, 2.857, 9.848], [10.127, 7.461, 5.628], [7.225, 5.846, 14.184], [0.096, 8.623, 8.044], [5.405, 4.219, 6.407], [5.409, 4.791, 10.086], [1.073, 3.748, 7.597], [0.381, 2.865, 8.751], [3.674, 9.359, 5.562], [8.301, 3.379, 10.528], [3.021, 3.514, 5.734], [6.827, 7.879, 10.822], [0.8, 4.905, 5.273], [3.031, 2.6, 10.55], [9.391, 4.845, 18.021], [1.854, 1.128, 12.675], [0.868, 6.426, 5.841], [4.194, 3.714, 10.334], [1.425, 3.586, 6.021], [3.498, 0.993, 8.363], [4.831, 1.484, 5.666], [4.603, 10.494, 7.733], [8.361, 9.569, 9.406], [6.742, 6.724, 6.65], [9.913, 8.779, 6.582], [4.023, 2.496, 7.965], [3.393, 1.096, 9.945], [8.733, 5.698, 13.631], [8.294, 10.148, 12.044], [6.909, 4.135, 10.138], [6.857, 8.356, 6.893], [0.257, 5.849, 11.82], [10.452, 8.483, 11.468], [9.486, 3.438, 9.394], [5.224, 5.897, 11.263], [1.055, 6.288, 7.459], [0.967, 7.239, 11.44], [5.783, 7.282, 11.9], [1.317, 7.613, 8.349], [1.31, 0.034, 17.056], [0.813, 2.128, 5.618], [3.354, 8.74, 14.457], [2.126, 0.716, 7.511], [2.655, 10.218, 12.454], [0.528, 1.03, 11.734], [6.137, 9.443, 5.897], [7.874, 1.822, 10.785], [1.478, 7.199, 9.876], [3.229, 8.764, 12.84], [0.308, 4.022, 13.756], [2.438, 4.503, 18.092], [5.452, 5.758, 7.02], [7.047, 0.654, 11.592], [3.242, 7.932, 6.229], [4.287, 6.706, 6.413], [6.136, 10.398, 10.462], [4.372, 2.923, 6.422], [5.309, 5.519, 8.627], [9.869, 4.893, 12.805], [4.664, 8.423, 12.173], [4.107, 4.696, 20.121], [6.209, 2.223, 19.829], [2.58, 3.433, 21.722], [4.33, 4.847, 22.208], [4.924, 4.038, 15.453], [9.574, 3.358, 19.59], [4.329, 10.094, 22.221], [6.084, 5.959, 21.928], [8.279, 6.592, 17.424], [9.578, 3.429, 21.726], [0.829, 4.845, 22.208], [4.087, 5.885, 18.548], [6.659, 6.13, 18.712], [2.579, 0.707, 21.925], [9.682, 9.236, 19.306], [4.328, 8.72, 23.693], [7.723, 9.983, 14.078], [7.826, 3.472, 23.681], [2.756, 8.743, 19.653], [4.56, 7.599, 19.528], [9.58, 2.178, 23.31], [2.579, 8.681, 21.738], [4.326, 3.475, 23.679], [0.831, 10.093, 22.221], [1.518, 9.577, 15.728], [4.721, 5.436, 16.76], [2.499, 9.927, 18.039], [0.755, 5.757, 18.203], [9.986, 2.682, 16.269], [7.832, 4.845, 22.211], [0.829, 6.279, 23.739], [7.868, 9.647, 20.101], [4.33, 1.036, 23.738], [6.077, 3.435, 21.724], [6.077, 8.682, 21.738], [0.743, 4.787, 20.042], [6.268, 4.551, 14.072], [0.83, 1.035, 23.74], [0.832, 3.474, 23.679], [7.332, 6.196, 15.76], [2.58, 7.426, 23.317], [3.128, 3.859, 14.808], [7.835, 6.279, 23.742], [9.579, 0.702, 21.93], [6.082, 0.707, 21.928], [9.669, 7.47, 16.293], [4.073, 2.12, 19.208], [5.121, 9.13, 17.396], [0.915, 9.626, 20.146], [9.581, 5.957, 21.924], [9.578, 8.678, 21.736], [4.33, 6.28, 23.737], [6.017, 9.07, 19.422], [7.828, 10.092, 22.223], [6.08, 2.183, 23.308], [6.547, 9.364, 15.52], [2.456, 3.239, 19.628], [8.15, 2.013, 19.734], [10.342, 10.289, 17.693], [2.58, 2.184, 23.307], [4.308, 10.002, 20.136], [2.578, 5.959, 21.923], [0.967, 5.332, 16.119], [7.316, 8.499, 17.684], [1.354, 3.192, 15.217], [7.83, 1.034, 23.743], [9.581, 7.425, 23.317], [0.83, 8.72, 23.693], [6.082, 7.428, 23.319], [2.259, 7.016, 18.74], [7.825, 8.719, 23.695], [1.946, 1.521, 16.761], [2.245, 7.297, 15.93], [7.895, 4.7, 20.153], [1.453, 1.511, 14.162], [1.221, 6.504, 15.465], [8.961, 3.934, 11.862], [6.93, 4.888, 19.188], [9.266, 1.842, 15.692], [0.465, 7.054, 14.43], [9.13, 8.624, 14.277], [9.868, 7.734, 14.97], [9.971, 10.236, 10.502], [6.288, 3.807, 18.658], [8.562, 1.012, 15.066], [6.538, 7.068, 13.318], [0.729, 2.272, 19.434], [4.295, 0.85, 17.413], [6.336, 8.97, 16.779], [2.361, 8.567, 15.376], [6.121, 0.576, 18.696], [5.179, 2.227, 16.207], [9.835, 7.347, 18.812]]}, "structure_after_r2SCAN": {"cell_angstrom": [10.5, 10.5, 29.0], "elements": "O Si O O O O Si O O O Si O O O Si O O Si O Si O Si O O O Si O Si Si O Si Si O O O O Si O O O O O Si O O O O O Si Si Si Si O O O O O O O O Si O O Si Si Si O O Si O Si O O Hf O Hf Hf Hf Hf O Hf O Hf Hf O O Hf O Hf O Hf O Hf O O Hf O O O Hf O Hf O O O O O O O O O O Hf O O O O O O O O O O O Hf Hf Hf O Hf O O Hf O O O O Hf O Hf O Hf O O O O O O B O B B O O B Ce O O O O Ce B B O O O", "tags": "010100001001101001000101011101000010001111011110110101011011111010010011112211221221121212112222111112212221122121222111122212211112121112222121111111111111111111111", "positions_angstrom": [[2.121, 7.28, 5.257], [6.867, 9.112, 9.778], [10.264, 1.556, 7.992], [2.847, 2.306, 12.126], [2.691, 8.242, 7.746], [8.355, 8.876, 6.811], [4.831, 10.38, 6.141], [0.05, 10.174, 6.031], [6.428, 0.853, 13.066], [6.27, 8.581, 8.379], [0.687, 0.964, 6.768], [2.252, 7.557, 12.32], [1.558, 2.82, 9.86], [10.127, 7.461, 5.628], [7.328, 5.993, 14.309], [0.096, 8.623, 8.044], [5.405, 4.219, 6.407], [5.411, 4.791, 10.095], [1.073, 3.748, 7.597], [0.381, 2.865, 8.751], [3.674, 9.359, 5.562], [8.298, 3.382, 10.542], [3.021, 3.514, 5.734], [6.793, 7.895, 10.829], [0.8, 4.905, 5.273], [3.033, 2.584, 10.566], [9.556, 5.259, 18.187], [1.918, 1.116, 12.78], [0.868, 6.426, 5.841], [4.18, 3.722, 10.335], [1.425, 3.586, 6.021], [3.498, 0.993, 8.363], [4.831, 1.484, 5.666], [4.603, 10.494, 7.733], [8.371, 9.571, 9.428], [6.742, 6.724, 6.65], [9.913, 8.779, 6.582], [4.023, 2.496, 7.965], [3.395, 1.083, 9.945], [8.793, 5.735, 13.694], [8.278, 10.143, 12.075], [6.899, 4.1, 10.112], [6.857, 8.356, 6.893], [0.238, 5.851, 11.81], [10.442, 8.484, 11.472], [9.494, 3.435, 9.413], [5.288, 5.874, 11.308], [1.055, 6.288, 7.459], [0.949, 7.24, 11.438], [5.816, 7.278, 11.958], [1.317, 7.613, 8.349], [1.438, 0.286, 17.169], [0.813, 2.128, 5.618], [3.251, 8.5, 14.57], [2.126, 0.716, 7.511], [2.727, 10.2, 12.66], [0.6, 0.961, 11.825], [6.137, 9.443, 5.897], [7.912, 1.813, 10.808], [1.466, 7.203, 9.874], [3.21, 8.689, 12.959], [0.326, 4.039, 13.743], [2.627, 4.955, 18.229], [5.452, 5.758, 7.02], [7.048, 0.661, 11.611], [3.242, 7.932, 6.229], [4.287, 6.706, 6.413], [6.146, 10.411, 10.471], [4.372, 2.923, 6.422], [5.309, 5.519, 8.627], [9.865, 4.906, 12.818], [4.654, 8.355, 12.303], [4.256, 5.192, 20.298], [6.356, 2.662, 20.049], [2.734, 3.916, 21.9], [4.484, 5.331, 22.386], [4.901, 4.403, 15.622], [9.728, 3.844, 19.768], [4.484, 10.578, 22.399], [6.238, 6.443, 22.106], [8.404, 6.95, 17.539], [9.733, 3.913, 21.904], [0.984, 5.328, 22.386], [4.299, 6.333, 18.692], [6.748, 6.523, 18.816], [2.734, 1.191, 22.103], [9.847, 9.613, 19.502], [4.483, 9.204, 23.871], [7.762, 10.091, 14.143], [7.98, 3.955, 23.859], [2.914, 9.155, 19.851], [4.748, 8.086, 19.601], [9.735, 2.662, 23.488], [2.733, 9.165, 21.916], [4.481, 3.959, 23.857], [0.985, 10.576, 22.399], [1.719, 9.771, 15.897], [4.793, 5.887, 16.84], [2.627, 10.285, 18.198], [0.957, 6.191, 18.278], [9.953, 2.849, 16.294], [7.986, 5.328, 22.389], [0.984, 6.763, 23.917], [8.03, 10.081, 20.249], [4.485, 1.52, 23.916], [6.231, 3.918, 21.902], [6.232, 9.166, 21.916], [0.905, 5.275, 20.189], [6.313, 4.74, 14.276], [0.985, 1.518, 23.918], [0.987, 3.957, 23.857], [7.519, 6.443, 15.852], [2.734, 7.91, 23.495], [3.121, 4.084, 14.949], [7.99, 6.762, 23.92], [9.734, 1.185, 22.108], [6.236, 1.191, 22.106], [9.796, 7.766, 16.369], [4.178, 2.577, 19.441], [5.267, 9.669, 17.487], [1.07, 10.068, 20.32], [9.736, 6.441, 22.102], [9.732, 9.162, 21.914], [4.484, 6.764, 23.915], [6.185, 9.568, 19.551], [7.983, 10.576, 22.401], [6.235, 2.666, 23.486], [6.618, 9.397, 15.548], [2.592, 3.756, 19.821], [8.293, 2.498, 19.968], [10.475, 10.568, 17.812], [2.735, 2.667, 23.485], [4.445, 10.454, 20.296], [2.733, 6.443, 22.101], [0.928, 5.395, 16.186], [7.395, 8.844, 17.796], [1.367, 3.314, 15.272], [7.985, 1.517, 23.921], [9.736, 7.909, 23.495], [0.984, 9.204, 23.871], [6.236, 7.912, 23.497], [2.426, 7.415, 18.987], [7.98, 9.203, 23.873], [1.997, 1.787, 16.819], [2.067, 7.415, 16.282], [8.027, 5.194, 20.316], [1.512, 1.605, 14.234], [1.177, 6.58, 15.59], [8.916, 3.971, 11.881], [7.049, 5.313, 19.358], [9.227, 1.979, 15.777], [0.533, 7.178, 14.51], [9.269, 8.83, 14.304], [9.983, 7.948, 15.03], [9.952, 10.266, 10.578], [6.397, 4.225, 18.861], [8.51, 1.122, 15.194], [6.652, 7.147, 13.343], [0.883, 2.771, 19.555], [4.348, 1.287, 17.674], [6.428, 9.287, 16.875], [2.347, 8.613, 15.586], [6.26, 1.047, 18.888], [5.246, 2.671, 16.478], [9.982, 7.759, 18.912]]}, "run_times": ["melt and quench of 2 cells with the learned potential PET-MAD, 64 runs (165 atoms): 2,127 to 4,550 s each on 4 vCPUs (AMD EPYC, Intel Xeon).", "r²SCAN relaxation, 126 runs (165 atoms): 375 to 9,217 s each on 16 vCPUs (AMD EPYC, Intel Xeon).", "HSE06 single point, 3 runs (165 atoms): 893 to 955 s each on 16 vCPUs (Intel Xeon).", "r²SCAN relaxation, with no result as it passed its time limit: 21,604 s on 16 vCPUs (Intel Xeon)."]}